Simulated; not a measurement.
{"molecule": "OiPr", "what": "The cross section and rate for the ionisation of isopropoxyl radical by electrons, with its polarisability, in the gas", "formula": "C3H7O", "smiles": "CC(C)[O]", "about": "Each species is calculated as one molecule in vacuum, in its lowest form found. Molecules are chosen to fill series, and some have never been made.", "method": {"structure": "The lowest form found of the neutral, a doublet, from starts that the learned potential OrbMol-v2 proposed. It was relaxed in ωB97X-D3(BJ), in PySCF.", "cross_section": "The binary-encounter-Bethe (BEB) model of Kim and Rudd (Phys. Rev. A 50, 3954), a formula with no fitted constant, on the binding and kinetic energies of Hartree–Fock orbitals from PySCF 2.15.1. Those are in def2-TZVP. The level with the largest share (94%) of the orbital that ωB97X-D3(BJ)'s ion lacks is moved to ωB97M-V's vertical ionisation energy, as is any that lies above that, and the others keep Hartree–Fock's energies, which are often too deep. The rates depend strongly on those levels, so they're rougher than the peak. It's the total over all the ions that a collision gives, but leaves out excitation followed by autoionisation. Orbitals of like energies are listed together.", "on_G₀W₀'s_levels": "The same sum, on ωB97X-D3(BJ)'s orbitals in that basis, with their binding energies from PySCF's G₀W₀ (density-fitted, by analytic continuation), and with no level moved. Each estimates a band of the photoelectron spectrum, without spin–orbit coupling, though beyond about 20 eV a real band often breaks up into satellites. Levels that DFT puts deeper than 40 eV only keep DFT's energies, and are marked so. A level's make-up is Löwdin's, in the free atoms' orbitals. Each spin has levels of its own, which only roughly stand for the ion's multiplets.", "dipole_and_polarisability": "ωB97M-V without its VV10 term, in PySCF, with all electrons in x2c-TZVPPall and diffuse functions. The polarisability is the electronic part alone, from the dipole in small static fields."}, "checks_against_measurements": ["On 13 measured peak cross sections of main-group molecules (etchants, CO2 and halides of Si, Ga, Ge and Sn), BEB on Hartree–Fock's levels is off by a mean of 1.54 Å² (20.6%), and it misses the limits that were set beforehand (20% in values, 50% in their differences, and 85% of those with the right sign). Its mean signed error is -9.8%, and its largest is 3.71 Å². Its differences between related molecules are 38% off, and 10 of the 11 that are clearly not zero have the right sign. On those 13, BEB on G₀W₀'s levels is off by 22.7%, and misses the limits too. On 7 more (alcohols, oxides of nitrogen and C2H2), which are too few to judge, the two are off by 12.5% and 20.6%, or 16.1% and 19.5% with a rough value for SiMe4.", "The rates, and the cross sections away from the peak, aren't checked.", "On 240 measured photoelectron bands up to 20 eV, of 50 small closed-shell molecules with no metal (matched in order), G₀W₀ is off by a mean of 0.24 eV (1.6%) and at most 1.0 eV, which passes the limit of 3% that was set beforehand. On 58 measured first bands of closed shells, many with heavy atoms, G₀W₀ is off by a mean of 0.15 eV (1.3%) and at most 0.5 eV, which passes the limit of 3% that was set beforehand. Radicals' aren't checked.", "On 16 measured polarisabilities (of hydrides, halides, three metallocenes and OsO4), ωB97M-V is off by a mean of 0.31 Å³ (3.6%), which passes the limit of 6% that was set beforehand, as do its trends. It had no case like this one, so this counts as unchecked."], "vertical_ionisation_energy_eV": {"ωB97M-V": 10.02, "PBE0-D3(BJ)": 9.88, "r²SCAN-D4": 9.73, "B2GP-PLYP-D3(BJ)": 10.08, "CCSD(T)": 10.14}, "Hartree–Fock_orbitals_[binding_eV,kinetic_eV,electrons]": [[11.7, 52.9, 1, "moved to the ionisation energy"], [12.4, 47.9, 1], [12.8, 42.6, 1], [13.5, 33.4, 1], [14.4, 37.2, 3], [14.7, 36.7, 1], [15.0, 28.2, 2], [15.4, 39.8, 1], [15.8, 30.7, 1], [16.7, 36.1, 1], [17.1, 39.1, 1], [17.8, 34.5, 1], [17.9, 44.5, 1], [18.9, 49.4, 1], [21.6, 41.4, 2], [25.7, 35.3, 2], [27.7, 43.1, 1], [28.4, 40.7, 1], [34.8, 64.7, 1], [38.2, 74.8, 1], [306.0, 435.9, 6], [560.2, 794.5, 2]], "BEB_cross_section_Å²": {"12 eV": 0.0959, "15 eV": 0.484, "20 eV": 2.23, "30 eV": 5.22, "50 eV": 8.02, "70 eV": 8.82, "100 eV": 8.82, "200 eV": 7.24, "500 eV": 4.35, "1000 eV": 2.66}, "its_peak": {"eV": 84, "Å²": 8.92}, "BEB_rate_coefficient_for_Maxwellian_electrons_m³_per_s": {"kT = 2 eV": {"value": 8.8e-17, "with_the_methods'_highest_and_lowest_ionisation_energies": [8.5e-17, 9.6e-17]}, "kT = 3 eV": {"value": 9.4e-16, "with_the_methods'_highest_and_lowest_ionisation_energies": [9.2e-16, 9.8e-16]}, "kT = 5 eV": {"value": 7.8e-15, "with_the_methods'_highest_and_lowest_ionisation_energies": [7.8e-15, 8e-15]}, "kT = 10 eV": {"value": 5e-14, "with_the_methods'_highest_and_lowest_ionisation_energies": [5e-14, 5.1e-14]}}, "on_G₀W₀'s_levels": {"G₀W₀_levels_[binding_eV,kinetic_eV,electrons,make-up]": [[10.4, 58.9, 1, "73% O 2p"], [11.0, 58.2, 1, "66% O 2p"], [11.7, 53.6, 1, "42% O 2p, 42% C 2p"], [13.0, 33.9, 1, "65% C 2p, 28% H 1s"], [13.5, 36.5, 2, "46% C 2p, 34% H 1s"], [13.7, 40.3, 2, "45% C 2p, 27% H 1s"], [14.1, 42.4, 1, "45% C 2p, 32% O 2p"], [14.4, 28.7, 2, "59% C 2p, 36% H 1s"], [15.0, 31.1, 1, "67% C 2p, 21% H 1s"], [15.8, 37.6, 3, "50% C 2p, 23% O 2p"], [16.5, 32.7, 1, "56% C 2p, 21% H 1s"], [16.9, 36.7, 1, "49% C 2p, 24% O 2p"], [19.4, 40.7, 1, "29% C 2p, 28% H 1s"], [19.7, 41.2, 1, "28% H 1s, 27% C 2p"], [23.0, 36.2, 2, "48% C 2s, 32% H 1s"], [24.7, 43.3, 2, "49% C 2s, 23% H 1s"], [30.4, 66.1, 1, "56% O 2s, 22% C 2s"], [31.9, 71.8, 1, "64% O 2s"], [280.1, 435.5, 6, "99% C 1s", "DFT's"], [523.6, 793.9, 2, "100% O 1s", "DFT's"]], "BEB_cross_section_Å²": {"12 eV": 0.109, "15 eV": 0.727, "20 eV": 2.81, "30 eV": 6.16, "50 eV": 9.13, "70 eV": 9.91, "100 eV": 9.82, "200 eV": 7.98, "500 eV": 4.76, "1000 eV": 2.91}, "its_peak": {"eV": 80, "Å²": 9.97}, "BEB_rate_coefficient_for_Maxwellian_electrons_m³_per_s": {"kT = 2 eV": 1.1e-16, "kT = 3 eV": 1.2e-15, "kT = 5 eV": 9.7e-15, "kT = 10 eV": 5.9e-14}, "agreement": "Its first level, at 10.40 eV, is 4% above ωB97M-V's vertical ionisation energy. Its peak is 12% above that on Hartree–Fock's levels, and its rate at kT = 3 eV is 28% above theirs."}, "in_ωB97M-V": {"dipole_moment_D": 2.15, "mean_polarisability_Å³": 6.69}, "atoms_in_ωB97X-D3(BJ)_Å": "C 0.000 0.000 0.000; C -1.229 0.753 -0.501; C -2.539 0.029 -0.115; O -1.347 2.004 0.055; H -0.055 -0.131 1.083; H 0.909 0.557 -0.236; H 0.066 -0.983 -0.474; H -1.216 0.834 -1.601; H -2.611 -0.056 0.971; H -3.406 0.571 -0.492; H -2.520 -0.972 -0.551", "run_times": ["ωB97X-D3(BJ) relaxations of a neutral species, with its vibrations, and its single points in four functionals and with spin–orbit coupling, and its ions at that structure, its Hartree–Fock orbitals and its dipole in small fields, in PySCF (11 atoms): 657 s on 4 vCPUs (AMD EPYC).", "ωB97X-D3(BJ) single points of a neutral and its cation, with the neutral's Hartree–Fock orbitals and G0W0 levels, in PySCF (11 atoms): 31 s on 4 vCPUs (AMD EPYC)."]}